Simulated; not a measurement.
{"formula": "CrSnF4", "space_group": "I4_1md", "property": "spontaneous polarisation and its reversal", "method": {"name": "r²SCAN+U (U = 1 eV on Cr), by the Berry phase along a path from a relaxed non-polar structure, at 0 K", "program": "Our DFT code, with our own scripts for that structure, the path, the branch and the barrier", "known_error": "In our tests on 22 ferroelectric phases, the polarisation at 0 K was typically 28% from the one measured at finite temperature and usually too high, by half or more in all five with barriers under 5 meV per atom. At worst it was 6.6 times the measured one in SrBi₂Ta₂O₉ and 3.5 times in Sn₂P₂S₆, or 1.9 and 2.3 times other published values, which we took up only after seeing those misses. No measurement tests the barrier or the field."}, "notes": ["The polarisation is the change from the reference, a non-polar structure halfway to the reversed crystal, on the one branch that the Berry phase follows over 10 points of a path from there to the crystal, which are interpolated and not relaxed. It is the charge that this route carries, and one that moves other atoms, or turns whole molecules, can give another size or the opposite sign.", "The shifts of the crystal's sites run from the reference to the crystal, and are measured from the mean of the F atoms.", "References were sought only in the crystal's primitive cell. An antipolar order that needs a larger cell wasn't tried, and could lie far lower, even below the crystal.", "Where a cation has a lone pair, as Pb, Bi and Sn can, r²SCAN can greatly overstate the polar distortion, as it did in PbTiO₃ and Sn₂P₂S₆.", "The values leave out spin–orbit coupling.", "The remaining notes are on the crystal's structure and ground state.", "In our tests on five chlorides and bromides, the gap in r²SCAN with a U was up to 1.5 eV too narrow. We have tested no fluoride, whose gap may be several eV too narrow.", "r²SCAN+U can choose the wrong magnetic order, or give one to a crystal that really has none."], "caution": "Some of these results are doubtful; see the notes after them.", "values": {"spontaneous_polarisation_μC_per_cm2": 76.4, "switching_barrier_upper_bound_meV_per_atom": 186, "polar_well_depth_upper_bound_meV_per_atom": null, "ideal_switching_field_upper_bound_MV_per_cm": null, "its_components_along_the_axes_μC_per_cm2": {"c": -76.4}, "quanta_between_branches_μC_per_cm2": {"c": 61.9}, "shifts_along_the_polarisation_Å": {"Cr": 0.98, "Sn": 1.02, "F1": 0.52, "F2": -0.52}, "reference_band_gap_eV": 1.29, "reference_energy_above_the_crystal_meV_per_atom": null, "reference_structure": {"space_group": "I4_1/amd", "origin_choice": 2, "cell": {"a": 6.658, "c": 8.345}, "sites": [["Cr", "4a", 0, 0.75, 0.125], ["Sn", "4b", 0, 0.25, 0.375], ["F", "16h", 0, 0.0455, 0.1596]]}}, "structure": {"cell": {"a": 7.194, "c": 7.246}, "sites": [["Cr", "4a", 0, 0, 0], ["Sn", "4a", 0, 0, 0.4953], ["F", "8b", 0, 0.2758, 0.0296], ["F", "8b", 0, 0.3216, 0.4916]], "relaxed_in": "r²SCAN+U (U = 1 eV on Cr)", "starting_structure": "a calculated one from the Alexandria database"}, "ground_state": {"method": "r²SCAN+U", "program": "our DFT code", "energy_above_hull_meV_per_atom": 211, "magnetic_order": "ferromagnetic"}, "repeats": [{"of": "a switching path", "report": ["Where the record gives no value, any figure that this repeat has for it isn't a value either.", "Spontaneous polarisation, by VASP with r²SCAN+U, on the crystal relaxed again in that code: 75.9 μC/cm², along −c. A non-polar structure, halfway to the reversed crystal, was relaxed with its symmetry held, and the Berry phase was followed over 10 points on a path from it to the crystal. The value is the charge that this route carries, and one that moves other atoms, or turns whole molecules, can give another size or the opposite sign.", "The reference, printed below with its own axes, origin and order of sites, has space group I4_1/amd and 15.41 Å³ per atom, and lies 53.1 meV per atom above the crystal (319 per formula unit), so the polar well is at most that deep.", "{\"group\": \"I4_1/amd\", \"origin\": 2, \"cell\": {\"a\": 6.651, \"c\": 8.362}, \"sites\": [[\"Cr\", \"4a\", 0, 0.75, 0.125], [\"Sn\", \"4b\", 0, 0.25, 0.375], [\"F\", \"16h\", 0, 0.0458, 0.159]]}", "From the reference to the crystal, the crystal's sites move along the polarisation by Cr +0.98, Sn +1.01, F1 +0.52 and F2 −0.52 Å, measured from the mean of the F atoms.", "Barrier to reversal: at most 186 meV per atom, at 40% of the way from the crystal to the reference. The points between the two are interpolated and not relaxed, so the hump may be far smaller or absent on a better path, and another route could be easier. Without the hump, the barrier would be the reference's own height.", "Ideal switching field: at most 101 MV/cm, from the path's steepest slope of the energy against the polarisation, with the whole crystal turning over at once. Real crystals switch at far lower fields, by moving the walls between domains, if they don't break down first.", "It has a gap at every point that was calculated on the path, and the reference's gap in r²SCAN+U is 1.09 eV.", "Another reference, in space group I4_1/amd, lies 266 meV per atom above the crystal. It gives no polarisation, since it came out with no gap, or nearly none, which in a magnet may be a failing of the calculation.", "Only the references that set the first code's values were calculated.", "The first code's easiest route couldn't be calculated in VASP, so no path's polarisation, barrier or field is compared."], "run_times": {"this_calculation": ["Our DFT code, r²SCAN+U single point, 4 runs (12 atoms, spin-polarised): from 4 s (3×3×3 k-mesh, light settings) to 11 s (192 k-points) on 4 vCPUs (AMD EPYC), summing to 28 s.", "Our DFT code, r²SCAN+U search for the lowest filling of the orbitals, 2 runs (12 atoms, 16 k-points, spin-polarised, light settings): 4 to 5 s each on 4 vCPUs (AMD EPYC).", "Our DFT code, r²SCAN+U relaxation (12 atoms, 4×4×4 k-mesh, spin-polarised, 2 steps): 8 s on 4 vCPUs (AMD EPYC).", "The learned potential PET-OMat, finite-difference Hessian to precondition DFT's relaxation, 5 runs (12 atoms): 8 to 12 s each on 4 vCPUs (AMD EPYC), summing to 48 s."]}}], "notes_on_the_results": {"notes": ["Those differ slightly, which adds to the error of any difference between the runs, and can by itself fail a check.", "Relaxed with its symmetry held, the reference came out 52.6 meV per atom above the crystal. It is given with its own axes, origin and order of sites.", "The path has a hump, 40% of the way from the crystal to the reference. It may be far smaller or absent on a better path, and another route could be easier. Without the hump, the barrier would be the reference's own height.", "The ideal field, which is too unsure to be given as a value, came out as at most 101 MV/cm, from the path's steepest slope of the energy against the polarisation, with the whole crystal turning over at once. Real crystals switch at far lower fields, by moving the walls between domains, if they don't break down first.", "The path has a gap at every point that was calculated.", "Another reference, in space group I4_1/amd, lies 260 meV per atom above the crystal. It gives no polarisation, since it came out with no gap, or one under 0.15 eV, which in a magnet may be a failing of the calculation.", "With a U this crystal's electrons have several states, which weren't searched again in the reference. That could therefore lie lower, so its energy, the well's depth and the field aren't given as values. Where a reference slides back into the crystal, it is relaxed again from a symmetric filling of the orbitals, which can leave it tens of meV per atom too high.", "The remaining notes are on the crystal's structure and ground state.", "Another structure of this formula, one from Alexandria in space group C2/c, lies 129 meV per atom below the crystal."]}, "run_times": {"this_property": ["Our DFT code, r²SCAN+U relaxation, 2 runs (12 atoms, 4×4×4 k-mesh, spin-polarised): 58 s (7 steps) and 76 s (11 steps) on 4 vCPUs (Intel Xeon).", "Our DFT code, r²SCAN+U relaxation, 2 runs (12 atoms, spin-polarised): 9 s (75 k-points, 2 steps) and 18 s (192 k-points, 4 steps) on 16 vCPUs (Intel Xeon).", "Our DFT code, r²SCAN+U single point (12 atoms, 8×8×8 k-mesh, spin-polarised): 27 s on 16 vCPUs (Intel Xeon).", "Our DFT code, r²SCAN+U single point (12 atoms, 192 k-points, spin-polarised): 14 s on 4 vCPUs (AMD EPYC).", "Our DFT code, r²SCAN+U single point with band energies, 3 runs (12 atoms, 192 k-points, spin-polarised): from 9 s (bands at 30 k-points) to 19 s (bands at 60 k-points) on 16 vCPUs, summing to 45 s.", "Our DFT code, r²SCAN+U single point with band energies (12 atoms, 192 k-points, bands at 15 k-points, spin-polarised): 17 s on 4 vCPUs (AMD EPYC).", "Our DFT code, r²SCAN+U single point with Berry-phase polarisation, 4 runs (12 atoms, 5×5×5 k-mesh, spin-polarised): 32 to 34 s each on 4 vCPUs (AMD EPYC), summing to 2.2 min.", "Our DFT code, r²SCAN+U single point with Berry-phase polarisation, 8 runs (12 atoms, 5×5×5 k-mesh, spin-polarised): 10 to 12 s each on 4 vCPUs (AMD EPYC), summing to 90 s.", "Together these used 52 vCPU-minutes."]}}